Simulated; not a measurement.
{"material": "amorphous Hf₅₄Sc₄₆ oxide", "nominal_atomic_percent": {"Hf": 19.49, "O": 63.9, "Sc": 16.61}, "how_its_cells_were_made": "The learned potential PET-MAD-S 1.6 cooled 6 melts of about 97 atoms (starting temperature 4100 to 4500 K) at 89 to 290 K/ps, with its pressure corrected to DFT's, to 45% of their starting temperature, and then to 300 K in a few ps. VASP, in r²SCAN+rVV10 without spin, then relaxed each glass's atoms and volume at 0 K. Springs kept the hot anions from pairing. So fast a quench leaves more disorder than a real glass has, and the composition may really crystallise or unmix.", "cell": "Number 3 of 6. One cell's values scatter about the glass's.", "atoms_in_the_cell": {"Hf": 19, "O": 62, "Sc": 16}, "structure": {"method": "A learned potential's quench, last relaxed in r²SCAN+rVV10 by our DFT code.", "cubic_cell_side_angstrom": 10.458, "positions_angstrom": {"Hf": [[10.06, 2.72, 8.15], [2.14, 8.11, 9.37], [1.95, 8.63, 5.52], [9.46, 3.19, 4.49], [5.64, 3.38, 4.24], [5.27, 2.27, 7.95], [0.88, 5.84, 4.68], [8.01, 1.04, 2.4], [2.1, 0.46, 8.16], [4.73, 0.08, 3.88], [9.92, 5.9, 7.57], [4.61, 9.46, 0.39], [10.2, 9.0, 2.45], [5.18, 5.44, 1.17], [6.67, 7.2, 9.15], [6.92, 8.27, 2.16], [9.57, 9.31, 8.19], [7.26, 0.62, 9.67], [2.45, 4.26, 9.4]], "O": [[2.99, 10.0, 9.86], [3.83, 5.94, 2.6], [9.17, 0.8, 8.75], [5.02, 8.74, 2.94], [8.91, 5.06, 1.07], [3.83, 0.94, 7.21], [8.71, 4.25, 7.94], [0.8, 4.44, 8.21], [6.93, 2.64, 8.92], [1.68, 2.11, 9.34], [5.29, 8.81, 8.97], [3.84, 2.32, 4.29], [6.29, 1.45, 3.6], [6.43, 0.47, 7.72], [1.3, 5.29, 0.49], [8.15, 9.45, 3.29], [8.71, 7.62, 1.53], [1.15, 1.87, 6.94], [2.86, 8.89, 7.58], [6.88, 7.3, 4.69], [0.8, 9.85, 6.86], [0.77, 7.93, 1.0], [4.02, 3.88, 0.2], [9.95, 4.82, 5.77], [9.12, 2.71, 2.5], [8.5, 7.14, 6.76], [7.92, 8.96, 9.23], [8.72, 9.9, 6.4], [5.12, 1.03, 9.84], [0.94, 2.22, 4.45], [0.04, 4.69, 3.24], [3.72, 3.71, 7.69], [9.32, 0.05, 1.2], [1.82, 7.41, 3.71], [6.6, 9.99, 1.04], [8.52, 6.26, 9.24], [5.19, 5.15, 5.19], [3.78, 7.53, 5.65], [5.82, 6.41, 7.47], [0.71, 9.84, 9.39], [3.35, 7.72, 0.51], [2.89, 10.24, 4.61], [9.71, 2.89, 10.17], [9.61, 7.05, 3.87], [6.51, 6.23, 2.52], [8.76, 1.2, 4.33], [5.83, 9.95, 5.43], [2.92, 6.17, 8.68], [5.63, 3.78, 2.26], [2.43, 4.82, 5.49], [0.82, 7.08, 6.28], [4.07, 0.67, 1.95], [7.12, 2.01, 0.83], [1.5, 2.41, 1.51], [5.83, 7.55, 0.54], [7.66, 4.31, 4.39], [6.26, 5.29, 9.95], [1.21, 10.34, 2.06], [0.22, 7.45, 8.82], [9.13, 2.21, 6.37], [6.07, 2.61, 6.13], [0.17, 9.4, 4.44]], "Sc": [[4.88, 6.91, 4.06], [4.86, 9.55, 7.18], [2.16, 1.34, 2.98], [7.08, 5.79, 5.99], [2.54, 2.86, 5.81], [10.37, 0.66, 5.57], [7.33, 0.92, 5.89], [2.2, 6.74, 1.81], [3.88, 5.8, 6.87], [5.05, 2.23, 1.01], [8.45, 5.7, 2.9], [8.61, 8.35, 5.07], [0.04, 3.76, 1.4], [7.95, 4.15, 9.85], [9.87, 6.65, 0.2], [0.56, 0.94, 0.38]]}}, "density": {"method": "The volume that VASP's r²SCAN+rVV10 gave after the learned potential's quench.", "known_error": "It was 4% from the measured density (root mean square) in 45 oxide glasses and dense films.", "g_per_cm3": 7.41}, "thermal_conductivity": {"method": "Calculated by the harmonic theory of Allen and Feldman, in r²SCAN+rVV10 without spin, by our plane-wave PAW DFT code. That relaxed the cell's atoms again at its volume, to 0.003 eV/Å, and found its force constants by perturbation theory, at 500 eV and Γ. They were interpolated to 4×4×4 wavevectors, with the long-ranged forces of the Born charges. A mode's diffusivity sums its couplings to the others by the heat flux, and we gave that sum's delta function a Gaussian's standard deviation of 1.2 meV, which is four spacings of the lower half of the modes. The modes have Bose–Einstein statistics, and the structure is frozen at every temperature. Anharmonicity, the long free paths of sound waves, any electrons' heat and a film's interfaces are left out.", "known_error": "It usually reads low, and it failed its check on films. For about 55 bulk oxide glasses at room temperature, it gave a median 0.8 of the measured value, and 0.65 to 1.1 for eight in ten. About a quarter of those were measured as diffusivities, which we multiplied by our own heat capacities. For 19 oxide and nitride films the median was 0.8 too, but that range was 0.5 to 1.6, and it predicted the changes between one laboratory's films no better than assuming none. In–Zn and In–Ga–Zn oxides read 0.45 to 0.75, and no oxide of Hf or Zr could be checked. Other temperatures are nearly unchecked, and the cold values can be much lower still, as Si₃N₄'s was at 100 K.", "at_300_k_w_per_m_k": 0.945, "along_x_y_and_z_at_300_k_w_per_m_k": [0.941, 0.944, 0.951], "by_temperature_w_per_m_k": {"100 K": 0.428, "150 K": 0.623, "200 K": 0.769, "250 K": 0.873, "300 K": 0.945, "400 K": 1.03, "500 K": 1.08, "600 K": 1.11}}, "dielectric_response": {"method": "Perturbation theory in r²SCAN+rVV10 by our DFT code, on a shifted 2×2×2 mesh, with the ions' part from the harmonic modes at Γ. One soft mode can dominate that part in a cell.", "known_error": "These weren't themselves checked against measurements. In 356 oxide cells both constants were a median 2% above those of a method in VASP, whose static constant erred by about 25% against measured oxides. That one was 1.6 to 1.8 times too high for five of nine films with much La or Zr, and only 0.4 to 0.6 of the four highest measured constants, those of Nb₂O₅, SrTa₂O₆, LaLuO₃ and a bismuth borate.", "electronic_dielectric_constant": 4.51, "static_dielectric_constant": 22.4, "mean_born_charges_e": {"Hf": 5.08, "O": -2.54, "Sc": 3.81}}, "notes_on_the_results": {"remarks": ["2 of the 6 melts showed Bragg peaks at first, and ended amorphous only when cooled again, faster."]}, "run_times": ["r²SCAN+rVV10 relaxation, perturbation theory with a field and Allen–Feldman sums in our DFT code (97 atoms): 720 s on 16 vCPUs (AMD EPYC)."]}